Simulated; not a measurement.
{"formula": "MgAg5Au6", "space_group": "Cmmm", "property": "electric field gradients and quadrupole couplings", "method": {"name": "r²SCAN", "program": "dft", "known_error": "These runs use's own PAW data, which differ from the ground state's."}, "notes": ["The gradients are for atoms at rest. Vzz is the tensor's principal value of largest size. A coupling is the size of eQVzz/h, for the isotope's tabulated quadrupole moment Q (Stone, IAEA, INDC(NDS)-0833, 2021). A site's number counts its element's sites in the structure's order.", "Spin–orbit coupling is left out, which can move the gradients at and beside Au. In our tests it moved some heavy elements' by next to nothing, and Bi's in Bi₂Se₃ by over half."], "caution": "Some of these results are doubtful; see the notes after them.", "values": {"sites": {"Mg": {"Vzz_1e21_V_per_m2": -0.37, "asymmetry": 0.81, "isotope": "25Mg", "quadrupole_coupling_size_MHz": 1.76, "highest_NQR_line_MHz": 0.48}, "Ag1": {"Vzz_1e21_V_per_m2": 2.56, "asymmetry": 0.89}, "Ag2": {"Vzz_1e21_V_per_m2": -3.76, "asymmetry": 0.13}, "Ag3": {"Vzz_1e21_V_per_m2": -2.0, "asymmetry": 0.71}, "Au1": {"Vzz_1e21_V_per_m2": 8.21, "asymmetry": 0.78, "Vzz_axis": "along c", "isotope": "197Au", "quadrupole_coupling_size_MHz": 109, "highest_NQR_line_MHz": 59.6}, "Au2": {"Vzz_1e21_V_per_m2": 6.45, "asymmetry": 0.3, "Vzz_axis": "at 26° to its shortest bond (to Mg)", "isotope": "197Au", "quadrupole_coupling_size_MHz": 85.2, "highest_NQR_line_MHz": 43.3}}}, "structure": {"cell": {"a": 4.102, "b": 12.383, "c": 8.189}, "sites": [["Mg", "2a", 0, 0, 0], ["Ag", "2d", 0, 0, 0.5], ["Ag", "4i", 0, 0.3322, 0], ["Ag", "4j", 0, 0.3341, 0.5], ["Au", "4l", 0, 0.5, 0.2426], ["Au", "8n", 0, 0.1653, 0.249]], "relaxed_in": "r²SCAN", "starting_structure": "a calculated one from the Alexandria database"}, "ground_state": {"method": "r²SCAN", "program": "dft", "energy_above_hull_meV_per_atom": 10, "magnetic_order": "none"}, "notes_on_the_results": {"notes": ["By Löwdin's projections in the DFT code, Au1's d orbitals hold 9.80 electrons, and dxy + dx²−y² − (dxz + dyz)/2 − dz² is −0.01, with z along the axis of Vzz; Au2's d orbitals hold 9.79 electrons, and dxy + dx²−y² − (dxz + dyz)/2 − dz² is −0.01, with z along the axis of Vzz. These counts move charge from anions to cations, so they compare only between sites with like neighbours, and to about 0.03 electron. A positive imbalance makes Vzz more positive, but uneven p orbitals, which aren't counted, often outweigh it.", "The gradient at Au1 and Au2 is less sure than the known error says. Those of linear gold(I) were 11 to 38% too small, and those of square-planar gold(III) up to 1.9 mm/s off, most of all where the measured one is near zero.", "At Mg, Ag1, Ag2 and Ag3, a coarser mesh of k-points may change the gradient by up to a quarter, or by 0.04 × 10²¹ V/m² where it is small.", "Where the asymmetry is near 1, Vzz's sign and axis say little."]}, "run_times": {"this_property": ["r²SCAN single point with electric field gradients (12 atoms, 960 k-points): 2.2 min on 4 vCPUs (Intel Xeon).", "r²SCAN single point with electric field gradients on a coarser k-mesh as a check (12 atoms, 432 k-points): 66 s on 4 vCPUs (Intel Xeon).", "r²SCAN single point (12 atoms, 432 k-points): 19 s on 16 vCPUs (AMD EPYC).", "Together these used 18 vCPU-minutes."]}}